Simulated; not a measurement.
{"formula": "K2Zn2SbAs", "space_group": "P-6m2", "property": "a calculation that gave no result", "of": {"calculation": "an absorption spectrum with spin–orbit coupling", "settings": {"gap": "HSE06", "wavelength": 589, "thickness": 500}}, "method": {"name": "an absorption spectrum with spin–orbit coupling, for the crystal as relaxed in r²SCAN+rVV10", "program": "dft"}, "notes": ["The remaining notes are on the crystal's structure and ground state.", "The ground state's two gaps alone don't show whether spin–orbit coupling has inverted the bands."], "caution": "The crystal's structure or ground state is in some doubt; see the notes after the results.", "structure": {"cell": {"a": 4.369, "c": 10.223}, "sites": [["K", "2g", 0, 0, 0.2417], ["Zn", "1c", "1/3", "2/3", 0], ["Zn", "1f", "2/3", "1/3", 0.5], ["Sb", "1d", "1/3", "2/3", 0.5], ["As", "1e", "2/3", "1/3", 0]], "relaxed_in": "r²SCAN+rVV10", "starting_structure": "a calculated one from the Open Quantum Materials Database"}, "ground_state": {"method": "r²SCAN+rVV10", "program": "dft", "energy_above_hull_meV_per_atom": 28, "magnetic_order": "none"}, "notes_on_the_results": {"notes": ["With spin–orbit coupling r²SCAN's bands have no gap, against 0.07 eV without it, and a metal's spectrum with the coupling hasn't been set up here.", "The remaining notes are on the crystal's structure and ground state.", "In r²SCAN+rVV10, a gap as narrow as this crystal's is often half the real one, or less."]}, "run_times": {"this_calculation": ["r²SCAN single point, 3 runs (6 atoms): from 8 s (81 k-points) to 12 s (324 k-points) on 4 vCPUs (Intel Xeon), summing to 31 s.", "r²SCAN single point with band energies, 2 runs (6 atoms, 324 k-points): 17 s (bands at 3 k-points) and 18 s (bands at 128 k-points) on 4 vCPUs (Intel Xeon).", "r²SCAN+SOC single point with band energies (6 atoms, 256 k-points, with a search for the band edges over many further k-points): 18 s on 16 vCPUs (Intel Xeon).", "Together these used 9.2 vCPU-minutes."]}}